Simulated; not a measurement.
{"material": "AgZn on In₂AsP(001)", "family": "metallic compounds on III–V and II–VI semiconductors", "design": {"semiconductor": "In2AsP", "face": "(001)", "contact": "AgZn"}, "name": "AgZn on In₂AsP(001)", "semiconductor": "In2AsP", "semiconductor_face": "(001)", "contact": "AgZn", "contact_structure": "relaxed from COD 9008800", "contact_space_group": "Pm-3m", "spin": "none, so any magnetic order is left out", "terminating_element": null, "segregated_element": null, "method": "Periodic cells of alternating semiconductor and contact, each with two interfaces and its own orientation of the contact, which takes the strain. The learned potential PET-MAD chose each cell's endings and arrangement. Our DFT code then relaxed all but the semiconductor's middle in r²SCAN (PAW, 480 eV). A barrier joins r²SCAN's Fermi level to the bulk's HSE06 band edges through the electrostatic potential in that middle, with spin–orbit coupling in the valence edge. It and the interface energy are means of the cell's two interfaces. The interface energy is against the bulk semiconductor and the strained contact, whose strain energy is the learned potential's, at the chemical potentials given, which are in the middle of any range that is left free, and against the pure element for any added atoms. That with no reservoir has each cell at the potentials that favour it least, of those that the two crystals allow with the difference between the two mixed elements held as given. A relaxation has settled once its forces are under 0.12 eV/Å and the next step promises under 0.03 eV, or once they are under 0.35 eV/Å and two steps have gained under 0.03 eV.", "check_against_measurements": {"summary": "This method failed its comparison with measurements on such contacts. Against 47 published barriers of cleanly laid contacts on III–V crystals, nearly all pure metals and two on an antimony-covered face, it was 0.30 eV off (root mean square), and 0.19 eV too low on average. The difference between two contacts on one crystal was 0.22 eV off, which is worse than the 0.17 eV of predicting none, though the difference between two semiconductors under one metal did beat that. These compounds, the ordered alloys and interface energies are unchecked. So these values are this method's, and aren't known to be a real contact's.", "properties": {}}, "notes": ["arsenic's chemical potential is against its layers as r²SCAN relaxed them, which lie much further apart than in grey arsenic", "every interface is clean and at 0 K; the search lets the outer 3 to 4 Å of each crystal mix, which for a reactive metal can take up most or all of the contact, as that may be only 11 Å thick", "the search is short and can miss the lowest arrangement, and the barriers have no image lowering or band bending", "the k-mesh is shifted to leave out the zone's centre, so states at a band's very edge aren't sampled; a negative barrier means that the Fermi level lies in the band, and its size is rough", "VASP supplied the band edges' small steps from the k-mesh to the true extrema, and the spin–orbit shift", "the two mixed elements' chemical potentials differ as the energies of formation of InAs and InP do, or as nearly as the contact allows", "In₂AsP is an ordered crystal, which stands for the alloy with equal parts"], "caution": "Some of these results are doubtful; see the notes after them.", "electron_barrier_eV": 0.0, "hole_barrier_eV": 0.75, "hse06_band_gap_eV": 0.75, "interface_energy_J_per_m2": 0.58, "interface_energy_with_no_reservoir_J_per_m2": 0.78, "values_are": "means over the cells", "cells_without_a_result": 0, "barrier_standard_error_eV": 0.07, "barrier_standard_error_is": "from the 0.14 eV by which such a contact's cells usually scatter", "chemical_potentials_against_the_elements_eV": {"In": -0.37, "As": -0.39, "P": -0.37, "Ag": -0.03, "Zn": -0.03}, "cells": [{"contact_face": "(100)", "contact_strains_percent": [-4.4, -4.4], "area_angstrom2": 36.1, "formula": "Ag16As10In18P10Zn16", "electron_barrier_eV": -0.04, "hole_barrier_eV": 0.79, "interface_energy_J_per_m2": 0.43, "k_mesh": [4, 4, 1], "largest_force_eV_per_angstrom": 0.035, "relaxation_settled": true, "thickest_mixed_layer_angstrom": 0.0, "contact_atoms": 32, "contact_atoms_over_3.6_angstrom_from_the_semiconductors": 24, "structure_from_the_learned_potential": {"lattice_angstrom": [[4.247, 4.248, 0.0], [-4.247, 4.248, 0.0], [-2.127, 2.103, 43.19]], "species": ["Ag", "Ag", "Ag", "Ag", "Zn", "Zn", "P", "P", "In", "In", "As", "As", "In", "In", "P", "P", "In", "In", "As", "As", "In", "In", "P", "P", "In", "In", "As", "As", "In", "In", "P", "P", "In", "In", "As", "As", "In", "In", "P", "P", "In", "In", "As", "As", "Zn", "Zn", "Ag", "Ag", "Ag", "Ag", "Zn", "Zn", "Zn", "Zn", "Ag", "Ag", "Ag", "Ag", "Zn", "Zn", "Zn", "Zn", "Ag", "Ag", "Ag", "Ag", "Zn", "Zn", "Zn", "Zn"], "cartesian_positions_angstrom": [[2.132, 4.262, -16.421], [-2.116, 4.262, -16.42], [0.006, 6.386, -16.298], [0.007, 2.139, -16.298], [-2.117, 2.14, -14.611], [2.13, 2.139, -14.611], [0.007, 2.135, -13.524], [0.005, 6.379, -13.524], [0.006, 0.007, -12.068], [0.004, 4.256, -12.065], [2.133, 4.248, -10.54], [-2.121, 4.251, -10.538], [2.124, 2.128, -8.963], [2.123, 6.376, -8.964], [0.0, 6.372, -7.501], [0.0, 2.124, -7.501], [0.0, 0.0, -6.048], [0.0, 4.248, -6.048], [2.124, 4.248, -4.501], [-2.124, 4.248, -4.501], [2.124, 2.124, -2.952], [2.124, 6.372, -2.952], [0.0, 6.372, -1.5], [0.0, 2.124, -1.5], [0.0, 0.0, -0.047], [0.0, 4.248, -0.047], [2.124, 4.248, 1.5], [-2.124, 4.248, 1.5], [2.124, 2.124, 3.048], [2.124, 6.372, 3.048], [0.0, 6.372, 4.501], [0.0, 2.124, 4.501], [0.0, 0.0, 5.954], [0.0, 4.248, 5.954], [2.124, 4.248, 7.501], [-2.124, 4.248, 7.501], [2.117, 2.125, 9.049], [2.12, 6.371, 9.048], [-0.004, 2.116, 10.518], [-0.004, 6.363, 10.516], [-0.001, 4.239, 11.948], [-0.007, 8.489, 11.948], [2.119, 4.238, 13.525], [-2.128, 4.238, 13.522], [-2.13, 6.362, 14.724], [2.116, 6.362, 14.724], [2.123, 4.236, 16.418], [-2.122, 4.236, 16.418], [-0.0, 2.112, 16.52], [-0.0, 6.361, 16.52], [-2.123, 6.359, 18.16], [-0.001, 4.235, 18.181], [-0.001, 8.483, 18.181], [2.124, 6.359, 18.16], [-2.123, 4.236, 19.922], [0.001, 2.112, 19.927], [0.001, 6.36, 19.927], [2.124, 4.236, 19.922], [-2.121, 6.359, 21.647], [0.002, 4.236, 21.646], [0.002, 8.484, 21.646], [2.126, 6.359, 21.647], [-2.121, 4.237, 23.372], [0.003, 2.113, 23.367], [0.003, 6.361, 23.367], [2.127, 4.237, 23.372], [-2.12, 6.362, 25.116], [0.003, 4.238, 25.133], [0.003, 8.486, 25.133], [2.127, 6.362, 25.116]]}, "structure_relaxed_in_r2scan": {"lattice_angstrom": [[4.247, 4.248, 0.0], [-4.247, 4.248, 0.0], [-2.128, 2.101, 43.197]], "species": ["Ag", "Ag", "Ag", "Ag", "Zn", "Zn", "P", "P", "In", "In", "As", "As", "In", "In", "P", "P", "In", "In", "As", "As", "In", "In", "P", "P", "In", "In", "As", "As", "In", "In", "P", "P", "In", "In", "As", "As", "In", "In", "P", "P", "In", "In", "As", "As", "Zn", "Zn", "Ag", "Ag", "Ag", "Ag", "Zn", "Zn", "Zn", "Zn", "Ag", "Ag", "Ag", "Ag", "Zn", "Zn", "Zn", "Zn", "Ag", "Ag", "Ag", "Ag", "Zn", "Zn", "Zn", "Zn"], "cartesian_positions_angstrom": [[2.128, 4.253, -16.45], [-2.12, 4.253, -16.45], [0.004, 6.378, -16.325], [0.004, 2.13, -16.329], [-2.12, 2.128, -14.624], [2.126, 2.128, -14.624], [0.003, 2.126, -13.509], [0.003, 6.374, -13.508], [0.003, 0.002, -12.042], [0.003, 4.25, -12.042], [2.126, 4.249, -10.496], [-2.121, 4.249, -10.496], [2.124, 2.125, -8.953], [2.124, 6.372, -8.953], [0.0, 6.372, -7.501], [0.0, 2.124, -7.501], [0.0, 0.0, -6.048], [0.0, 4.248, -6.048], [2.124, 4.248, -4.501], [-2.124, 4.248, -4.501], [2.124, 2.124, -2.952], [2.124, 6.372, -2.952], [0.0, 6.372, -1.5], [0.0, 2.124, -1.5], [0.0, 0.0, -0.047], [0.0, 4.248, -0.047], [2.124, 4.248, 1.5], [-2.124, 4.248, 1.5], [2.124, 2.124, 3.048], [2.124, 6.372, 3.048], [0.0, 6.372, 4.501], [0.0, 2.124, 4.501], [0.0, 0.0, 5.954], [0.0, 4.248, 5.954], [2.124, 4.248, 7.501], [-2.124, 4.248, 7.501], [2.12, 2.124, 9.042], [2.12, 6.371, 9.042], [-0.004, 2.116, 10.482], [-0.004, 6.364, 10.482], [-0.007, 4.239, 11.93], [-0.004, 8.487, 11.93], [2.118, 4.234, 13.489], [-2.129, 4.235, 13.494], [-2.129, 6.356, 14.717], [2.118, 6.359, 14.717], [2.122, 4.232, 16.414], [-2.125, 4.232, 16.445], [-0.003, 2.107, 16.536], [-0.003, 6.356, 16.536], [-2.126, 6.368, 18.162], [0.014, 4.232, 18.236], [-0.018, 8.479, 18.236], [2.122, 6.342, 18.162], [-2.125, 4.231, 19.918], [-0.001, 2.107, 19.928], [-0.001, 6.355, 19.929], [2.122, 4.231, 19.958], [-2.125, 6.346, 21.662], [-0.01, 4.231, 21.626], [0.008, 8.479, 21.626], [2.123, 6.363, 21.662], [-2.124, 4.231, 23.358], [-0.001, 2.107, 23.358], [-0.001, 6.355, 23.357], [2.123, 4.231, 23.345], [-2.124, 6.359, 25.057], [0.002, 4.23, 25.129], [-0.004, 8.478, 25.13], [2.123, 6.352, 25.057]]}}, {"contact_face": "(110)", "contact_strains_percent": [1.4, -4.4], "area_angstrom2": 54.1, "formula": "Ag16As15In27P15Zn22", "electron_barrier_eV": 0.18, "hole_barrier_eV": 0.57, "interface_energy_J_per_m2": 0.56, "k_mesh": [6, 4, 1], "largest_force_eV_per_angstrom": 0.05, "relaxation_settled": true, "thickest_mixed_layer_angstrom": 0.0, "contact_atoms": 38, "contact_atoms_over_3.6_angstrom_from_the_semiconductors": 28, "structure_from_the_learned_potential": {"lattice_angstrom": [[4.247, 4.248, 0.0], [-8.495, 4.248, 0.0], [-3.232, -1.045, 40.662]], "species": ["Zn", "Zn", "Zn", "Zn", "Ag", "Ag", "Ag", "Ag", "Zn", "Zn", "Zn", "P", "P", "P", "In", "In", "In", "As", "As", "As", "In", "In", "In", "P", "P", "P", "In", "In", "In", "As", "As", "As", "In", "In", "In", "P", "P", "P", "In", "In", "In", "As", "As", "As", "In", "In", "In", "P", "P", "P", "In", "In", "In", "As", "As", "As", "In", "In", "In", "P", "P", "P", "In", "In", "In", "As", "As", "As", "Zn", "Zn", "Zn", "Ag", "Ag", "Ag", "Zn", "Ag", "Zn", "Zn", "Zn", "Zn", "Zn", "Zn", "Zn", "Ag", "Ag", "Ag", "Ag", "Zn", "Zn", "Zn", "Zn", "Ag", "Ag", "Ag", "Ag"], "cartesian_positions_angstrom": [[-1.836, 1.731, -17.146], [-2.79, 7.121, -17.022], [0.325, 3.893, -17.054], [-5.103, 4.858, -16.928], [2.962, 3.318, -16.77], [0.781, 1.214, -16.569], [-2.34, 4.403, -16.6], [-0.153, 6.496, -16.331], [-6.34, 6.347, -14.527], [-2.111, 2.262, -14.66], [-2.148, 6.35, -14.579], [-0.012, 2.111, -13.558], [-4.235, 6.392, -13.511], [-4.233, 2.141, -13.516], [-0.006, 0.02, -12.032], [0.007, 4.239, -12.07], [-4.241, 4.266, -12.037], [2.114, 4.252, -10.507], [-2.11, 4.25, -10.515], [-6.369, 4.256, -10.506], [-2.123, 6.374, -8.956], [-6.371, 6.377, -8.951], [-2.125, 2.131, -8.954], [-4.247, 2.124, -7.501], [-4.247, 6.372, -7.501], [0.0, 2.124, -7.501], [-4.247, 4.248, -6.048], [0.0, 0.0, -6.048], [0.0, 4.248, -6.048], [-6.371, 4.248, -4.501], [2.124, 4.248, -4.501], [-2.124, 4.248, -4.501], [-2.124, 6.372, -2.952], [-6.371, 6.372, -2.952], [-2.124, 2.124, -2.952], [-4.247, 2.124, -1.5], [-4.247, 6.372, -1.5], [0.0, 2.124, -1.5], [-4.247, 4.248, -0.047], [0.0, 0.0, -0.047], [0.0, 4.248, -0.047], [-6.371, 4.248, 1.5], [2.124, 4.248, 1.5], [-2.124, 4.248, 1.5], [-2.124, 6.372, 3.048], [-6.371, 6.372, 3.048], [-2.124, 2.124, 3.048], [-4.247, 2.124, 4.501], [-4.247, 6.372, 4.501], [0.0, 2.124, 4.501], [-4.247, 4.248, 5.954], [0.0, 0.0, 5.954], [0.0, 4.248, 5.954], [-6.371, 4.248, 7.501], [2.124, 4.248, 7.501], [-2.124, 4.248, 7.501], [-2.127, 6.371, 9.05], [-6.375, 6.372, 9.048], [-2.128, 2.126, 9.052], [-0.005, 6.382, 10.508], [0.002, 2.114, 10.506], [-4.253, 6.357, 10.504], [-4.273, 4.25, 11.975], [0.014, 4.248, 11.934], [0.01, -0.017, 11.945], [-2.114, 4.259, 13.512], [-6.394, 4.211, 13.576], [2.13, 4.259, 13.521], [-1.987, 6.35, 14.782], [-2.146, 2.112, 14.676], [-6.435, 6.395, 14.635], [-1.95, 4.041, 16.472], [-4.052, 1.845, 16.69], [3.381, 2.879, 16.855], [-4.574, 4.488, 17.158], [1.243, 0.717, 16.652], [0.67, 3.337, 16.99], [-2.455, 6.614, 17.255], [-1.348, 1.384, 17.088], [-6.208, 5.962, 19.032], [-0.882, 4.922, 18.878], [-3.957, 8.226, 18.999], [-2.91, 2.907, 18.902], [1.789, 4.454, 19.28], [-5.587, 3.368, 19.515], [-0.276, 2.309, 19.504], [-3.501, 5.532, 19.5], [0.807, 3.449, 21.747], [-2.51, 6.51, 21.894], [-1.44, 1.204, 21.7], [-4.488, 4.513, 21.867], [0.2, 6.069, 21.28], [-7.205, 4.949, 21.477], [-1.877, 3.902, 21.244], [-5.11, 7.128, 21.22]]}, "structure_relaxed_in_r2scan": {"lattice_angstrom": [[4.247, 4.248, 0.0], [-8.495, 4.248, 0.0], [-3.237, -1.055, 40.704]], "species": ["Zn", "Zn", "Zn", "Zn", "Ag", "Ag", "Ag", "Ag", "Zn", "Zn", "Zn", "P", "P", "P", "In", "In", "In", "As", "As", "As", "In", "In", "In", "P", "P", "P", "In", "In", "In", "As", "As", "As", "In", "In", "In", "P", "P", "P", "In", "In", "In", "As", "As", "As", "In", "In", "In", "P", "P", "P", "In", "In", "In", "As", "As", "As", "In", "In", "In", "P", "P", "P", "In", "In", "In", "As", "As", "As", "Zn", "Zn", "Zn", "Ag", "Ag", "Ag", "Zn", "Ag", "Zn", "Zn", "Zn", "Zn", "Zn", "Zn", "Zn", "Ag", "Ag", "Ag", "Ag", "Zn", "Zn", "Zn", "Zn", "Ag", "Ag", "Ag", "Ag"], "cartesian_positions_angstrom": [[-1.866, 1.719, -17.172], [-2.771, 7.152, -17.003], [0.342, 3.94, -17.044], [-5.124, 4.834, -16.895], [2.949, 3.3, -16.82], [0.773, 1.234, -16.6], [-2.326, 4.42, -16.668], [-0.14, 6.522, -16.266], [-6.325, 6.305, -14.574], [-2.12, 2.207, -14.655], [-2.151, 6.378, -14.568], [-0.004, 2.101, -13.569], [-4.239, 6.376, -13.503], [-4.238, 2.141, -13.489], [-0.011, 0.014, -12.041], [0.01, 4.222, -12.079], [-4.242, 4.267, -12.02], [2.113, 4.244, -10.5], [-2.103, 4.246, -10.502], [-6.377, 4.252, -10.495], [-2.121, 6.369, -8.955], [-6.371, 6.372, -8.95], [-2.125, 2.125, -8.955], [-4.247, 2.124, -7.501], [-4.247, 6.372, -7.501], [0.0, 2.124, -7.501], [-4.247, 4.248, -6.048], [0.0, 0.0, -6.048], [0.0, 4.248, -6.048], [-6.371, 4.248, -4.501], [2.124, 4.248, -4.501], [-2.124, 4.248, -4.501], [-2.124, 6.372, -2.952], [-6.371, 6.372, -2.952], [-2.124, 2.124, -2.952], [-4.247, 2.124, -1.5], [-4.247, 6.372, -1.5], [0.0, 2.124, -1.5], [-4.247, 4.248, -0.047], [0.0, 0.0, -0.047], [0.0, 4.248, -0.047], [-6.371, 4.248, 1.5], [2.124, 4.248, 1.5], [-2.124, 4.248, 1.5], [-2.124, 6.372, 3.048], [-6.371, 6.372, 3.048], [-2.124, 2.124, 3.048], [-4.247, 2.124, 4.501], [-4.247, 6.372, 4.501], [0.0, 2.124, 4.501], [-4.247, 4.248, 5.954], [0.0, 0.0, 5.954], [0.0, 4.248, 5.954], [-6.371, 4.248, 7.501], [2.124, 4.248, 7.501], [-2.124, 4.248, 7.501], [-2.124, 6.37, 9.049], [-6.368, 6.372, 9.048], [-2.124, 2.126, 9.052], [-0.004, 6.392, 10.498], [0.006, 2.116, 10.494], [-4.247, 6.365, 10.498], [-4.279, 4.261, 11.979], [0.021, 4.254, 11.919], [0.029, -0.01, 11.948], [-2.105, 4.264, 13.485], [-6.384, 4.249, 13.582], [2.134, 4.255, 13.49], [-2.005, 6.365, 14.767], [-2.146, 2.103, 14.646], [-6.481, 6.434, 14.69], [-1.93, 4.045, 16.389], [-4.042, 1.859, 16.717], [3.373, 2.876, 16.9], [-4.534, 4.491, 17.195], [1.257, 0.686, 16.665], [0.66, 3.296, 16.942], [-2.492, 6.571, 17.239], [-1.316, 1.423, 17.07], [-6.217, 5.94, 19.064], [-0.908, 4.873, 18.848], [-3.953, 8.24, 19.012], [-2.894, 2.931, 18.915], [1.758, 4.458, 19.229], [-5.593, 3.35, 19.535], [-0.261, 2.299, 19.546], [-3.497, 5.549, 19.534], [0.813, 3.455, 21.773], [-2.539, 6.476, 21.927], [-1.444, 1.196, 21.662], [-4.48, 4.541, 21.873], [0.196, 6.051, 21.294], [-7.203, 4.934, 21.548], [-1.878, 3.888, 21.243], [-5.118, 7.14, 21.203]]}}, {"contact_face": "(100)", "contact_strains_percent": [0.8, 0.8], "area_angstrom2": 90.2, "formula": "Ag36As26In45P26Zn41", "electron_barrier_eV": 0.0, "hole_barrier_eV": 0.75, "interface_energy_J_per_m2": 0.65, "k_mesh": [4, 4, 1], "largest_force_eV_per_angstrom": 0.036, "relaxation_settled": true, "thickest_mixed_layer_angstrom": 1.8, "contact_atoms": 77, "contact_atoms_over_3.6_angstrom_from_the_semiconductors": 51, "structure_from_the_learned_potential": {"lattice_angstrom": [[-8.495, 4.248, 0.0], [-4.247, -8.496, 0.0], [-4.951, -1.923, 42.993]], "species": ["Zn", "Zn", "Zn", "Zn", "Zn", "Zn", "Zn", "Zn", "Zn", "Ag", "Ag", "Ag", "Ag", "Ag", "Ag", "Ag", "Ag", "Ag", "As", "Zn", "Zn", "Zn", "Zn", "Zn", "Zn", "Zn", "P", "P", "P", "P", "P", "In", "In", "In", "In", "In", "As", "As", "As", "As", "As", "In", "In", "In", "In", "In", "P", "P", "P", "P", "P", "In", "In", "In", "In", "In", "As", "As", "As", "As", "As", "In", "In", "In", "In", "In", "P", "P", "P", "P", "P", "In", "In", "In", "In", "In", "As", "As", "As", "As", "As", "In", "In", "In", "In", "In", "P", "P", "P", "P", "P", "In", "In", "In", "In", "In", "As", "As", "As", "As", "As", "In", "In", "In", "In", "In", "P", "P", "P", "P", "P", "In", "In", "In", "In", "In", "As", "As", "As", "As", "As", "Zn", "Zn", "Zn", "Zn", "Ag", "Zn", "Zn", "Zn", "P", "Ag", "Ag", "Ag", "Ag", "Ag", "Ag", "Ag", "Ag", "Zn", "Zn", "Zn", "Zn", "Zn", "Zn", "Zn", "Zn", "Zn", "Ag", "Ag", "Ag", "Ag", "Ag", "Ag", "Ag", "Ag", "Ag", "Zn", "Zn", "Zn", "Zn", "Zn", "Zn", "Zn", "Zn", "Zn", "Ag", "Ag", "Ag", "Ag", "Ag", "Ag", "Ag", "Ag", "Ag"], "cartesian_positions_angstrom": [[-6.09, 0.157, -18.419], [-4.596, -4.293, -18.504], [-11.87, -3.876, -18.438], [-3.138, -1.528, -18.454], [-10.486, -1.493, -18.429], [-5.95, -6.795, -18.48], [-8.829, -5.626, -18.375], [-7.581, -2.653, -18.398], [-9.025, 1.659, -18.282], [-9.65, -3.448, -16.88], [-5.255, -2.244, -16.93], [-3.704, 0.647, -16.937], [-6.668, -4.728, -16.92], [-6.934, 2.667, -16.857], [-2.646, -3.695, -16.789], [-1.102, -0.338, -16.774], [-4.052, -6.21, -16.529], [-8.606, -0.758, -16.73], [-6.229, 0.171, -15.912], [-8.756, -5.55, -15.629], [-9.099, 1.612, -15.512], [-3.009, -1.44, -15.339], [-6.323, -6.782, -14.964], [-10.562, -2.011, -14.755], [-6.525, -1.853, -14.43], [-6.25, 1.848, -14.044], [-4.255, -6.379, -13.74], [-4.374, -2.114, -13.574], [-8.608, -2.131, -13.489], [-8.251, -6.332, -13.407], [-8.403, 2.073, -13.357], [-4.248, -4.285, -12.182], [-4.237, -8.422, -12.123], [-4.245, -0.075, -12.003], [-8.469, -4.198, -11.966], [-8.537, -0.059, -11.942], [-2.088, 0.018, -10.527], [-6.308, -4.23, -10.518], [-10.642, -4.237, -10.514], [-2.204, -4.258, -10.508], [-6.371, -0.005, -10.466], [-6.377, 2.14, -8.946], [-10.627, -2.123, -8.946], [-6.371, -6.359, -8.958], [-6.359, -2.13, -8.934], [-2.126, -2.116, -8.961], [-8.495, -6.372, -7.501], [-8.495, -2.124, -7.501], [-4.247, -6.372, -7.501], [-4.247, -2.124, -7.501], [-8.495, 2.124, -7.501], [-8.495, -4.248, -6.048], [-8.495, 0.0, -6.048], [-4.247, -4.248, -6.048], [-4.247, 0.0, -6.048], [0.0, 0.0, -6.048], [-10.618, -4.248, -4.501], [-10.618, 0.0, -4.501], [-6.371, -4.248, -4.501], [-6.371, 0.0, -4.501], [-2.124, 0.0, -4.501], [-6.371, 2.124, -2.952], [-10.618, -2.124, -2.952], [-6.371, -6.372, -2.952], [-6.371, -2.124, -2.952], [-2.124, -2.124, -2.952], [-8.495, -6.372, -1.5], [-8.495, -2.124, -1.5], [-4.247, -6.372, -1.5], [-4.247, -2.124, -1.5], [-8.495, 2.124, -1.5], [-8.495, -4.248, -0.047], [-8.495, 0.0, -0.047], [-4.247, -4.248, -0.047], [-4.247, 0.0, -0.047], [0.0, 0.0, -0.047], [-10.618, -4.248, 1.5], [-10.618, 0.0, 1.5], [-6.371, -4.248, 1.5], [-6.371, 0.0, 1.5], [-2.124, 0.0, 1.5], [-6.371, 2.124, 3.048], [-10.618, -2.124, 3.048], [-6.371, -6.372, 3.048], [-6.371, -2.124, 3.048], [-2.124, -2.124, 3.048], [-8.495, -6.372, 4.501], [-8.495, -2.124, 4.501], [-4.247, -6.372, 4.501], [-4.247, -2.124, 4.501], [-8.495, 2.124, 4.501], [-8.495, -4.248, 5.954], [-8.495, 0.0, 5.954], [-4.247, -4.248, 5.954], [-4.247, 0.0, 5.954], [0.0, 0.0, 5.954], [-10.618, -4.248, 7.501], [-10.618, 0.0, 7.501], [-6.371, -4.248, 7.501], [-6.371, 0.0, 7.501], [-2.124, 0.0, 7.501], [-6.368, 2.117, 9.037], [-10.589, -2.117, 9.041], [-6.392, -6.371, 9.037], [-6.372, -2.123, 9.046], [-2.149, -2.124, 9.053], [-4.243, -6.364, 10.451], [-8.493, 2.093, 10.479], [-4.272, -2.147, 10.53], [-4.258, 2.113, 10.521], [-8.476, -2.082, 10.534], [-12.688, -4.246, 11.844], [-8.494, -4.226, 11.929], [-4.246, -0.024, 11.984], [-4.27, -4.289, 11.963], [-8.489, 0.037, 12.027], [-2.006, -0.15, 13.465], [-6.349, 0.239, 13.561], [-10.63, -4.098, 13.622], [-10.654, -0.155, 13.545], [-6.412, -4.597, 13.559], [-2.535, -2.25, 14.444], [-5.977, 2.3, 14.842], [-6.694, -6.73, 14.809], [-10.915, -2.04, 15.085], [-8.195, -3.168, 15.076], [-8.294, 4.024, 15.467], [-6.586, -1.044, 15.585], [-5.663, -3.852, 15.801], [-4.3, -1.875, 15.996], [-4.591, 0.621, 16.628], [-4.684, -6.458, 16.709], [-3.046, -4.064, 16.781], [-7.622, 1.741, 16.866], [-8.934, -1.024, 16.739], [-10.158, -4.008, 16.938], [-1.749, -1.313, 16.944], [-7.569, -5.449, 16.905], [-7.768, -3.054, 17.994], [-6.813, -0.349, 18.348], [-2.406, 0.961, 18.356], [-8.243, 4.065, 18.317], [-10.983, -1.853, 18.321], [-5.458, -4.474, 18.366], [-5.476, 2.35, 18.418], [-9.554, 0.818, 18.521], [-4.071, -1.844, 18.383], [-10.317, -3.914, 19.91], [-8.861, -1.37, 19.948], [-7.578, 1.902, 19.971], [-7.524, -5.376, 19.884], [-6.126, -2.425, 19.975], [-4.622, 0.293, 19.86], [-4.619, -6.586, 19.901], [-3.294, -3.962, 19.908], [-1.838, -1.228, 19.884], [-8.298, 4.036, 21.48], [-11.024, -1.77, 21.545], [-9.611, 0.828, 21.446], [-5.381, 2.502, 21.436], [-8.2, -3.39, 21.572], [-6.881, -0.266, 21.429], [-2.39, 0.944, 21.383], [-5.406, -4.559, 21.49], [-3.951, -1.874, 21.439], [-10.396, -3.928, 23.076], [-8.845, -1.2, 23.112], [-7.548, 1.854, 22.966], [-7.408, -5.525, 22.998], [-6.11, -2.417, 22.986], [-4.627, 0.334, 22.761], [-4.702, -6.635, 23.136], [-3.289, -3.89, 23.133], [-1.839, -1.245, 22.981]]}, "structure_relaxed_in_r2scan": {"lattice_angstrom": [[-8.495, 4.248, 0.0], [-4.247, -8.496, 0.0], [-4.932, -1.932, 42.958]], "species": ["Zn", "Zn", "Zn", "Zn", "Zn", "Zn", "Zn", "Zn", "Zn", "Ag", "Ag", "Ag", "Ag", "Ag", "Ag", "Ag", "Ag", "Ag", "As", "Zn", "Zn", "Zn", "Zn", "Zn", "Zn", "Zn", "P", "P", "P", "P", "P", "In", "In", "In", "In", "In", "As", "As", "As", "As", "As", "In", "In", "In", "In", "In", "P", "P", "P", "P", "P", "In", "In", "In", "In", "In", "As", "As", "As", "As", "As", "In", "In", "In", "In", "In", "P", "P", "P", "P", "P", "In", "In", "In", "In", "In", "As", "As", "As", "As", "As", "In", "In", "In", "In", "In", "P", "P", "P", "P", "P", "In", "In", "In", "In", "In", "As", "As", "As", "As", "As", "In", "In", "In", "In", "In", "P", "P", "P", "P", "P", "In", "In", "In", "In", "In", "As", "As", "As", "As", "As", "Zn", "Zn", "Zn", "Zn", "Ag", "Zn", "Zn", "Zn", "P", "Ag", "Ag", "Ag", "Ag", "Ag", "Ag", "Ag", "Ag", "Zn", "Zn", "Zn", "Zn", "Zn", "Zn", "Zn", "Zn", "Zn", "Ag", "Ag", "Ag", "Ag", "Ag", "Ag", "Ag", "Ag", "Ag", "Zn", "Zn", "Zn", "Zn", "Zn", "Zn", "Zn", "Zn", "Zn", "Ag", "Ag", "Ag", "Ag", "Ag", "Ag", "Ag", "Ag", "Ag"], "cartesian_positions_angstrom": [[-6.092, 0.182, -18.417], [-4.619, -4.256, -18.5], [-11.876, -3.87, -18.386], [-3.189, -1.523, -18.463], [-10.459, -1.487, -18.445], [-5.974, -6.786, -18.444], [-8.828, -5.643, -18.383], [-7.585, -2.642, -18.394], [-9.01, 1.637, -18.296], [-9.645, -3.464, -16.886], [-5.277, -2.246, -16.932], [-3.705, 0.633, -16.93], [-6.682, -4.704, -16.9], [-6.925, 2.653, -16.864], [-2.647, -3.689, -16.804], [-1.095, -0.346, -16.752], [-4.062, -6.193, -16.542], [-8.631, -0.773, -16.706], [-6.24, 0.146, -15.895], [-8.747, -5.556, -15.634], [-9.087, 1.598, -15.508], [-3.044, -1.46, -15.368], [-6.321, -6.747, -14.951], [-10.548, -1.962, -14.781], [-6.512, -1.918, -14.436], [-6.246, 1.865, -14.062], [-4.243, -6.383, -13.749], [-4.362, -2.117, -13.564], [-8.598, -2.138, -13.498], [-8.251, -6.344, -13.403], [-8.391, 2.059, -13.351], [-4.245, -4.292, -12.199], [-4.231, -8.431, -12.146], [-4.244, -0.082, -12.01], [-8.466, -4.198, -11.975], [-8.542, -0.076, -11.953], [-2.081, 0.014, -10.524], [-6.301, -4.234, -10.513], [-10.643, -4.244, -10.512], [-2.209, -4.262, -10.498], [-6.374, -0.01, -10.466], [-6.377, 2.134, -8.952], [-10.625, -2.13, -8.951], [-6.37, -6.361, -8.964], [-6.358, -2.136, -8.939], [-2.124, -2.119, -8.968], [-8.495, -6.372, -7.501], [-8.495, -2.124, -7.501], [-4.247, -6.372, -7.501], [-4.247, -2.124, -7.501], [-8.495, 2.124, -7.501], [-8.495, -4.248, -6.048], [-8.495, 0.0, -6.048], [-4.247, -4.248, -6.048], [-4.247, 0.0, -6.048], [0.0, 0.0, -6.048], [-10.618, -4.248, -4.501], [-10.618, 0.0, -4.501], [-6.371, -4.248, -4.501], [-6.371, 0.0, -4.501], [-2.124, 0.0, -4.501], [-6.371, 2.124, -2.952], [-10.618, -2.124, -2.952], [-6.371, -6.372, -2.952], [-6.371, -2.124, -2.952], [-2.124, -2.124, -2.952], [-8.495, -6.372, -1.5], [-8.495, -2.124, -1.5], [-4.247, -6.372, -1.5], [-4.247, -2.124, -1.5], [-8.495, 2.124, -1.5], [-8.495, -4.248, -0.047], [-8.495, 0.0, -0.047], [-4.247, -4.248, -0.047], [-4.247, 0.0, -0.047], [0.0, 0.0, -0.047], [-10.618, -4.248, 1.5], [-10.618, 0.0, 1.5], [-6.371, -4.248, 1.5], [-6.371, 0.0, 1.5], [-2.124, 0.0, 1.5], [-6.371, 2.124, 3.048], [-10.618, -2.124, 3.048], [-6.371, -6.372, 3.048], [-6.371, -2.124, 3.048], [-2.124, -2.124, 3.048], [-8.495, -6.372, 4.501], [-8.495, -2.124, 4.501], [-4.247, -6.372, 4.501], [-4.247, -2.124, 4.501], [-8.495, 2.124, 4.501], [-8.495, -4.248, 5.954], [-8.495, 0.0, 5.954], [-4.247, -4.248, 5.954], [-4.247, 0.0, 5.954], [0.0, 0.0, 5.954], [-10.618, -4.248, 7.501], [-10.618, 0.0, 7.501], [-6.371, -4.248, 7.501], [-6.371, 0.0, 7.501], [-2.124, 0.0, 7.501], [-6.367, 2.117, 9.048], [-10.593, -2.118, 9.054], [-6.388, -6.373, 9.048], [-6.37, -2.125, 9.057], [-2.145, -2.124, 9.062], [-4.244, -6.364, 10.464], [-8.494, 2.103, 10.484], [-4.266, -2.156, 10.534], [-4.257, 2.113, 10.52], [-8.476, -2.087, 10.536], [-12.695, -4.244, 11.873], [-8.485, -4.233, 11.946], [-4.252, -0.026, 11.989], [-4.265, -4.294, 11.996], [-8.501, 0.039, 12.033], [-2.022, -0.138, 13.464], [-6.36, 0.223, 13.559], [-10.622, -4.092, 13.608], [-10.644, -0.152, 13.566], [-6.416, -4.584, 13.578], [-2.528, -2.239, 14.451], [-6.03, 2.302, 14.821], [-6.675, -6.715, 14.817], [-10.945, -2.054, 15.1], [-8.208, -3.143, 15.089], [-8.275, 4.061, 15.509], [-6.582, -1.017, 15.618], [-5.669, -3.84, 15.839], [-4.311, -1.864, 15.967], [-4.59, 0.643, 16.626], [-4.692, -6.439, 16.711], [-3.044, -4.061, 16.792], [-7.62, 1.729, 16.862], [-8.931, -1.005, 16.759], [-10.116, -4.011, 16.983], [-1.732, -1.319, 16.958], [-7.561, -5.453, 16.921], [-7.743, -3.042, 17.978], [-6.792, -0.323, 18.367], [-2.404, 0.954, 18.35], [-8.235, 4.062, 18.312], [-10.986, -1.852, 18.314], [-5.467, -4.476, 18.389], [-5.469, 2.343, 18.434], [-9.568, 0.83, 18.542], [-4.064, -1.833, 18.371], [-10.299, -3.909, 19.888], [-8.863, -1.373, 19.947], [-7.581, 1.924, 19.963], [-7.523, -5.405, 19.9], [-6.136, -2.423, 19.972], [-4.608, 0.299, 19.861], [-4.626, -6.592, 19.885], [-3.299, -3.971, 19.913], [-1.836, -1.215, 19.887], [-8.307, 4.025, 21.486], [-11.035, -1.76, 21.54], [-9.61, 0.84, 21.411], [-5.391, 2.492, 21.44], [-8.175, -3.396, 21.558], [-6.865, -0.253, 21.389], [-2.392, 0.941, 21.386], [-5.414, -4.565, 21.474], [-3.948, -1.865, 21.417], [-10.398, -3.923, 23.004], [-8.821, -1.193, 23.073], [-7.549, 1.842, 22.96], [-7.397, -5.525, 22.996], [-6.096, -2.404, 22.992], [-4.627, 0.322, 22.768], [-4.691, -6.647, 23.116], [-3.288, -3.87, 23.096], [-1.834, -1.274, 22.977]]}}, {"contact_face": "(100)", "contact_strains_percent": [-4.4, -4.4], "area_angstrom2": 90.2, "formula": "Ag40As25In45P26Zn47", "electron_barrier_eV": -0.12, "hole_barrier_eV": 0.87, "interface_energy_J_per_m2": 0.67, "k_mesh": [4, 4, 1], "largest_force_eV_per_angstrom": 0.035, "relaxation_settled": true, "thickest_mixed_layer_angstrom": 1.5, "contact_atoms": 87, "contact_atoms_over_3.6_angstrom_from_the_semiconductors": 62, "structure_from_the_learned_potential": {"lattice_angstrom": [[-8.495, 4.248, 0.0], [-4.247, -8.496, 0.0], [-6.2, -1.703, 44.445]], "species": ["Ag", "Ag", "Ag", "Ag", "Ag", "Ag", "Ag", "Ag", "Ag", "Ag", "P", "Zn", "Zn", "Zn", "Zn", "Zn", "Zn", "Zn", "Zn", "Zn", "P", "P", "P", "P", "P", "In", "In", "In", "In", "In", "As", "As", "As", "As", "As", "In", "In", "In", "In", "In", "P", "P", "P", "P", "P", "In", "In", "In", "In", "In", "As", "As", "As", "As", "As", "In", "In", "In", "In", "In", "P", "P", "P", "P", "P", "In", "In", "In", "In", "In", "As", "As", "As", "As", "As", "In", "In", "In", "In", "In", "P", "P", "P", "P", "P", "In", "In", "In", "In", "In", "As", "As", "As", "As", "As", "In", "In", "In", "In", "In", "P", "P", "P", "P", "P", "In", "In", "In", "In", "In", "As", "As", "As", "As", "As", "Zn", "Zn", "Zn", "Zn", "Zn", "Zn", "Zn", "Zn", "Ag", "Ag", "Ag", "Ag", "Ag", "Ag", "Ag", "Ag", "Ag", "Ag", "Zn", "Zn", "Zn", "Zn", "Zn", "Zn", "Zn", "Zn", "Zn", "Zn", "Ag", "Ag", "Ag", "Ag", "Ag", "Ag", "Ag", "Ag", "Ag", "Ag", "Zn", "Zn", "Zn", "Zn", "Zn", "Zn", "Zn", "Zn", "Zn", "Zn", "Ag", "Ag", "Ag", "Ag", "Ag", "Ag", "Ag", "Ag", "Ag", "Ag", "Zn", "Zn", "Zn", "Zn", "Zn", "Zn", "Zn", "Zn", "Zn", "Zn"], "cartesian_positions_angstrom": [[-2.116, -2.116, -17.461], [-8.427, -4.215, -16.97], [-5.093, -1.864, -17.414], [-7.61, 1.669, -17.287], [-4.626, 1.47, -17.109], [-7.972, -1.348, -17.228], [-11.226, -3.997, -17.059], [-1.875, 0.853, -17.21], [-10.781, -0.919, -17.062], [-5.659, -4.7, -17.044], [-6.218, -0.061, -15.909], [-4.197, -6.518, -15.84], [-0.528, -0.784, -15.645], [-3.748, -3.488, -15.625], [-3.36, -0.688, -15.543], [-9.593, 0.776, -15.361], [-6.465, -6.484, -14.783], [-10.593, -1.75, -14.549], [-6.233, 1.843, -14.469], [-6.531, -1.836, -14.383], [-4.336, -2.118, -13.659], [-8.396, 2.118, -13.652], [-8.402, -6.3, -13.525], [-8.602, -2.158, -13.464], [-4.288, -6.36, -13.444], [-4.24, -4.182, -12.044], [-4.2, 0.045, -12.077], [-8.502, 4.22, -12.053], [-8.513, -0.013, -12.025], [-8.495, -4.248, -11.986], [-6.347, 0.011, -10.542], [-2.115, -0.02, -10.509], [-2.13, -4.221, -10.497], [-6.354, -4.217, -10.492], [-10.637, -4.275, -10.497], [-6.371, 2.112, -8.939], [-10.625, -2.128, -8.954], [-6.366, -6.365, -8.955], [-6.372, -2.1, -8.942], [-2.126, -2.118, -8.927], [-8.495, -6.372, -7.501], [-8.495, -2.124, -7.501], [-4.247, -6.372, -7.501], [-4.247, -2.124, -7.501], [-8.495, 2.124, -7.501], [-8.495, -4.248, -6.048], [-8.495, 0.0, -6.048], [-4.247, -4.248, -6.048], [-4.247, 0.0, -6.048], [0.0, 0.0, -6.048], [-10.618, -4.248, -4.501], [-10.618, 0.0, -4.501], [-6.371, -4.248, -4.501], [-6.371, 0.0, -4.501], [-2.124, 0.0, -4.501], [-6.371, 2.124, -2.952], [-10.618, -2.124, -2.952], [-6.371, -6.372, -2.952], [-6.371, -2.124, -2.952], [-2.124, -2.124, -2.952], [-8.495, -6.372, -1.5], [-8.495, -2.124, -1.5], [-4.247, -6.372, -1.5], [-4.247, -2.124, -1.5], [-8.495, 2.124, -1.5], [-8.495, -4.248, -0.047], [-8.495, 0.0, -0.047], [-4.247, -4.248, -0.047], [-4.247, 0.0, -0.047], [0.0, 0.0, -0.047], [-10.618, -4.248, 1.5], [-10.618, 0.0, 1.5], [-6.371, -4.248, 1.5], [-6.371, 0.0, 1.5], [-2.124, 0.0, 1.5], [-6.371, 2.124, 3.048], [-10.618, -2.124, 3.048], [-6.371, -6.372, 3.048], [-6.371, -2.124, 3.048], [-2.124, -2.124, 3.048], [-8.495, -6.372, 4.501], [-8.495, -2.124, 4.501], [-4.247, -6.372, 4.501], [-4.247, -2.124, 4.501], [-8.495, 2.124, 4.501], [-8.495, -4.248, 5.954], [-8.495, 0.0, 5.954], [-4.247, -4.248, 5.954], [-4.247, 0.0, 5.954], [0.0, 0.0, 5.954], [-10.618, -4.248, 7.501], [-10.618, 0.0, 7.501], [-6.371, -4.248, 7.501], [-6.371, 0.0, 7.501], [-2.124, 0.0, 7.501], [-6.376, 2.123, 9.036], [-10.609, -2.12, 9.037], [-6.384, -6.367, 9.039], [-6.385, -2.13, 9.05], [-2.118, -2.123, 9.039], [-8.506, -6.363, 10.507], [-4.249, -6.34, 10.487], [-4.24, -2.206, 10.493], [-8.507, -2.122, 10.531], [-8.493, 2.139, 10.517], [-4.27, -0.053, 11.845], [-12.608, -4.199, 11.901], [-8.563, 0.024, 11.968], [-8.513, -4.252, 11.994], [-4.252, -4.289, 12.024], [-6.368, -0.061, 13.437], [-2.101, -0.022, 13.414], [-6.383, -4.24, 13.611], [-10.626, -4.116, 13.697], [-10.628, -0.124, 13.638], [-2.281, -2.22, 14.664], [-6.2, 2.163, 14.606], [-6.889, -2.185, 14.887], [-6.66, -6.376, 14.732], [-9.715, -2.07, 14.93], [-8.669, 3.699, 15.376], [-3.281, -0.037, 15.735], [-5.861, 0.028, 15.911], [-4.41, 2.056, 16.788], [-8.411, -3.63, 16.78], [-4.511, -2.11, 16.544], [-5.661, -4.565, 16.434], [-2.663, -4.505, 16.572], [-8.167, -0.867, 16.862], [-11.333, -3.209, 16.805], [-7.435, 1.976, 17.023], [-1.742, -1.752, 17.214], [-5.682, -7.256, 17.162], [-3.345, -0.072, 18.544], [-8.504, 3.879, 18.722], [-10.009, -4.922, 18.558], [-7.023, -5.343, 18.591], [-3.578, -3.172, 18.767], [-9.265, 0.634, 18.73], [-6.096, 0.196, 18.485], [-4.011, -5.804, 18.637], [-9.769, -2.062, 18.64], [-6.399, -2.681, 18.426], [-1.889, -1.7, 20.324], [-7.372, 2.034, 20.23], [-4.495, 1.701, 20.158], [-5.779, -7.214, 20.227], [-10.868, -0.499, 20.604], [-7.811, -0.995, 20.206], [-4.915, -1.333, 20.303], [-11.18, -3.388, 20.516], [-8.272, -3.818, 20.386], [-5.385, -4.282, 20.494], [-3.23, 0.027, 21.978], [-8.679, 3.78, 22.004], [-9.933, -5.224, 22.077], [-7.09, -5.648, 22.089], [-3.696, -2.913, 22.059], [-8.979, 0.786, 22.0], [-6.178, 0.384, 22.013], [-4.15, -6.07, 22.128], [-9.405, -2.146, 22.186], [-6.629, -2.498, 22.157], [-1.91, -1.725, 23.623], [-7.425, 2.041, 23.815], [-4.476, 1.595, 23.838], [-5.757, -7.335, 23.819], [-10.838, -0.388, 23.634], [-7.804, -0.815, 23.964], [-4.869, -1.237, 23.82], [-11.248, -3.518, 23.796], [-8.285, -3.891, 23.889], [-5.345, -4.27, 23.774], [-3.122, -0.117, 25.6], [-8.808, 3.634, 25.495], [-10.013, -5.324, 25.568], [-6.983, -5.622, 25.48], [-3.541, -2.946, 25.465], [-9.264, 0.91, 25.521], [-6.086, 0.392, 25.723], [-3.973, -5.933, 25.364], [-9.682, -2.05, 25.415], [-6.475, -2.511, 25.553]]}, "structure_relaxed_in_r2scan": {"lattice_angstrom": [[-8.495, 4.248, 0.0], [-4.247, -8.496, 0.0], [-6.19, -1.711, 44.473]], "species": ["Ag", "Ag", "Ag", "Ag", "Ag", "Ag", "Ag", "Ag", "Ag", "Ag", "P", "Zn", "Zn", "Zn", "Zn", "Zn", "Zn", "Zn", "Zn", "Zn", "P", "P", "P", "P", "P", "In", "In", "In", "In", "In", "As", "As", "As", "As", "As", "In", "In", "In", "In", "In", "P", "P", "P", "P", "P", "In", "In", "In", "In", "In", "As", "As", "As", "As", "As", "In", "In", "In", "In", "In", "P", "P", "P", "P", "P", "In", "In", "In", "In", "In", "As", "As", "As", "As", "As", "In", "In", "In", "In", "In", "P", "P", "P", "P", "P", "In", "In", "In", "In", "In", "As", "As", "As", "As", "As", "In", "In", "In", "In", "In", "P", "P", "P", "P", "P", "In", "In", "In", "In", "In", "As", "As", "As", "As", "As", "Zn", "Zn", "Zn", "Zn", "Zn", "Zn", "Zn", "Zn", "Ag", "Ag", "Ag", "Ag", "Ag", "Ag", "Ag", "Ag", "Ag", "Ag", "Zn", "Zn", "Zn", "Zn", "Zn", "Zn", "Zn", "Zn", "Zn", "Zn", "Ag", "Ag", "Ag", "Ag", "Ag", "Ag", "Ag", "Ag", "Ag", "Ag", "Zn", "Zn", "Zn", "Zn", "Zn", "Zn", "Zn", "Zn", "Zn", "Zn", "Ag", "Ag", "Ag", "Ag", "Ag", "Ag", "Ag", "Ag", "Ag", "Ag", "Zn", "Zn", "Zn", "Zn", "Zn", "Zn", "Zn", "Zn", "Zn", "Zn"], "cartesian_positions_angstrom": [[-2.126, -2.114, -17.504], [-8.438, -4.216, -17.008], [-5.101, -1.829, -17.447], [-7.61, 1.654, -17.293], [-4.649, 1.446, -17.141], [-7.956, -1.324, -17.299], [-11.242, -3.997, -17.073], [-1.883, 0.86, -17.229], [-10.774, -0.937, -17.072], [-5.671, -4.708, -17.026], [-6.216, -0.073, -15.862], [-4.195, -6.529, -15.826], [-0.528, -0.791, -15.668], [-3.755, -3.459, -15.672], [-3.312, -0.712, -15.534], [-9.643, 0.818, -15.357], [-6.463, -6.524, -14.777], [-10.602, -1.668, -14.532], [-6.231, 1.846, -14.459], [-6.541, -1.854, -14.363], [-4.353, -2.16, -13.651], [-8.388, 2.14, -13.648], [-8.4, -6.294, -13.525], [-8.615, -2.162, -13.459], [-4.284, -6.362, -13.435], [-4.254, -4.191, -12.049], [-4.194, 0.033, -12.112], [-8.487, 4.216, -12.066], [-8.515, -0.01, -12.047], [-8.496, -4.249, -11.991], [-6.342, 0.008, -10.551], [-2.114, -0.02, -10.51], [-2.133, -4.227, -10.492], [-6.359, -4.226, -10.473], [-10.636, -4.272, -10.479], [-6.369, 2.105, -8.953], [-10.621, -2.128, -8.962], [-6.369, -6.373, -8.964], [-6.37, -2.099, -8.957], [-2.126, -2.12, -8.942], [-8.495, -6.372, -7.501], [-8.495, -2.124, -7.501], [-4.247, -6.372, -7.501], [-4.247, -2.124, -7.501], [-8.495, 2.124, -7.501], [-8.495, -4.248, -6.048], [-8.495, 0.0, -6.048], [-4.247, -4.248, -6.048], [-4.247, 0.0, -6.048], [0.0, 0.0, -6.048], [-10.618, -4.248, -4.501], [-10.618, 0.0, -4.501], [-6.371, -4.248, -4.501], [-6.371, 0.0, -4.501], [-2.124, 0.0, -4.501], [-6.371, 2.124, -2.952], [-10.618, -2.124, -2.952], [-6.371, -6.372, -2.952], [-6.371, -2.124, -2.952], [-2.124, -2.124, -2.952], [-8.495, -6.372, -1.5], [-8.495, -2.124, -1.5], [-4.247, -6.372, -1.5], [-4.247, -2.124, -1.5], [-8.495, 2.124, -1.5], [-8.495, -4.248, -0.047], [-8.495, 0.0, -0.047], [-4.247, -4.248, -0.047], [-4.247, 0.0, -0.047], [0.0, 0.0, -0.047], [-10.618, -4.248, 1.5], [-10.618, 0.0, 1.5], [-6.371, -4.248, 1.5], [-6.371, 0.0, 1.5], [-2.124, 0.0, 1.5], [-6.371, 2.124, 3.048], [-10.618, -2.124, 3.048], [-6.371, -6.372, 3.048], [-6.371, -2.124, 3.048], [-2.124, -2.124, 3.048], [-8.495, -6.372, 4.501], [-8.495, -2.124, 4.501], [-4.247, -6.372, 4.501], [-4.247, -2.124, 4.501], [-8.495, 2.124, 4.501], [-8.495, -4.248, 5.954], [-8.495, 0.0, 5.954], [-4.247, -4.248, 5.954], [-4.247, 0.0, 5.954], [0.0, 0.0, 5.954], [-10.618, -4.248, 7.501], [-10.618, 0.0, 7.501], [-6.371, -4.248, 7.501], [-6.371, 0.0, 7.501], [-2.124, 0.0, 7.501], [-6.379, 2.122, 9.047], [-10.606, -2.121, 9.049], [-6.384, -6.37, 9.046], [-6.384, -2.129, 9.062], [-2.127, -2.122, 9.049], [-8.504, -6.371, 10.494], [-4.253, -6.338, 10.481], [-4.243, -2.204, 10.496], [-8.505, -2.109, 10.522], [-8.501, 2.154, 10.508], [-4.284, -0.053, 11.865], [-12.609, -4.19, 11.917], [-8.584, 0.041, 11.972], [-8.512, -4.256, 11.973], [-4.265, -4.291, 12.045], [-6.398, -0.031, 13.41], [-2.109, -0.005, 13.418], [-6.403, -4.233, 13.595], [-10.602, -4.109, 13.65], [-10.636, -0.115, 13.638], [-2.295, -2.212, 14.672], [-6.248, 2.197, 14.637], [-6.808, -2.176, 14.892], [-6.663, -6.354, 14.749], [-9.752, -2.079, 14.928], [-8.666, 3.713, 15.423], [-3.276, -0.038, 15.739], [-5.865, 0.041, 15.864], [-4.407, 2.079, 16.741], [-8.397, -3.611, 16.763], [-4.531, -2.081, 16.589], [-5.628, -4.559, 16.509], [-2.648, -4.505, 16.58], [-8.168, -0.853, 16.832], [-11.321, -3.231, 16.862], [-7.435, 2.002, 17.048], [-1.756, -1.771, 17.223], [-5.673, -7.263, 17.159], [-3.353, -0.058, 18.506], [-8.517, 3.872, 18.741], [-9.979, -4.934, 18.542], [-7.058, -5.361, 18.596], [-3.584, -3.187, 18.772], [-9.255, 0.634, 18.704], [-6.074, 0.207, 18.438], [-4.017, -5.789, 18.608], [-9.76, -2.046, 18.629], [-6.428, -2.676, 18.422], [-1.878, -1.709, 20.332], [-7.362, 2.022, 20.215], [-4.499, 1.705, 20.165], [-5.778, -7.217, 20.21], [-10.875, -0.495, 20.599], [-7.798, -1.004, 20.175], [-4.9, -1.338, 20.25], [-11.179, -3.384, 20.482], [-8.278, -3.826, 20.425], [-5.387, -4.295, 20.501], [-3.252, 0.022, 21.979], [-8.667, 3.794, 22.006], [-9.967, -5.23, 22.082], [-7.084, -5.67, 22.098], [-3.702, -2.886, 22.054], [-8.96, 0.771, 21.982], [-6.158, 0.361, 22.017], [-4.135, -6.097, 22.146], [-9.408, -2.132, 22.193], [-6.613, -2.469, 22.152], [-1.894, -1.718, 23.615], [-7.436, 2.021, 23.845], [-4.491, 1.604, 23.854], [-5.765, -7.35, 23.841], [-10.823, -0.365, 23.61], [-7.794, -0.826, 23.984], [-4.863, -1.242, 23.865], [-11.245, -3.552, 23.837], [-8.292, -3.9, 23.869], [-5.35, -4.255, 23.763], [-3.142, -0.126, 25.623], [-8.794, 3.612, 25.528], [-10.024, -5.342, 25.619], [-6.982, -5.612, 25.485], [-3.526, -2.949, 25.484], [-9.258, 0.899, 25.543], [-6.08, 0.384, 25.757], [-3.97, -5.915, 25.344], [-9.679, -2.036, 25.418], [-6.478, -2.531, 25.583]]}}], "notes_on_the_results": {"notes": ["in cells 1, 2, 3 and 4 the two interfaces together are rich in the semiconductor's anions, as the search could choose among a face's endings and add atoms; a real contact with fewer to draw on could have another barrier", "at electron barriers under 0.10 eV the Fermi level is inside r²SCAN's own conduction band, whose electrons may hold the barrier up", "in 1 of its 4 cells the two crystals have mixed, so the interface isn't abrupt: the barrier there is that of the mixed layer found, and not of the contact's own crystal and face, and the interface energy includes the heat of that reaction, as far as this thin cell and short search let it go", "the search could add or remove atoms at the chemical potentials given, as if from a reservoir, and the interface energy includes what that gained; had the two crystals been their only source, with pure elements left over or the alloy's proportions shifted, the same cells would give 0.78 J/m², or less if those elements reacted in turn", "along (001) this ordered alloy is a stack of pure planes, and the search tried only three of each face's four endings, so which parent compound's layer meets the contact, and a surplus of up to a plane, may come from that limit or from only a slight preference"]}, "run_times": ["structure search with the learned potential PET-MAD, 4 runs (70 to 183 atoms): 363 to 984 s each on 16 vCPUs (AMD EPYC).", "r²SCAN relaxation in our DFT code, 3 runs (70 to 174 atoms): 71 to 436 s each on 16 vCPUs (AMD EPYC, Intel Xeon).", "r²SCAN single point in our DFT code (70 atoms): 129 s on 16 vCPUs (AMD EPYC).", "r²SCAN single point in our DFT code (95 atoms): 290 s on 16 vCPUs (AMD EPYC).", "r²SCAN single point in our DFT code, 2 runs (174 to 183 atoms): 241 to 418 s each on 60 vCPUs (AMD EPYC).", "r²SCAN relaxation in our DFT code (183 atoms): 237 s on 60 vCPUs (Intel Xeon)."]}